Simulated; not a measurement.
{"formula": "YTiRuSi2", "space_group": "I-4m2", "property": "surface energy and work function", "of": {"face": "(1 1 2)", "termination": "Si, with YTiRu at 0.56 Å beneath it as cut"}, "method": {"name": "r²SCAN on a slab", "program": "dft", "known_error": "In our r²SCAN tests, work functions were 0.2 eV too low on average and up to 0.7 (37 faces of 16 crystals), and five elements' mean surface energies within 21% of measurement; compounds' are untested."}, "notes": ["The surface stress is rough: in our test on one face of a metal, it went from 0.8 to 1.9 N/m with the mesh and the thickness.", "The cut breaks 11.7 Y–Si (3.06 Å), 5.8 Ru–Si (2.49 Å), 5.8 Ti–Ru (2.82 Å), 5.8 Ti–Si (2.49 Å), 5.8 Y–Ru (3.36 Å) and 5.8 Y–Ti (3.36 Å) bonds per nm², for the two new faces together.", "The slab is bare and stoichiometric. A learned potential (PET-OMat) chose its cut and starting positions, from which r²SCAN relaxed it. A reconstruction may have been missed, and no other thickness was tried."], "values": {"surface_energy_J_per_m2": 1.71, "work_function_eV": 4.18, "tensile_surface_stress_averaged_over_directions_N_per_m": 1.8, "outer_atoms_move_out_from_slab_middle_A": {"Si": -0.04}}, "structure": {"cell": {"a": 3.982, "c": 10.809}, "sites": [["Y", "2a", 0, 0, 0], ["Ti", "2c", 0, 0.5, 0.25], ["Ru", "2d", 0, 0.5, 0.75], ["Si", "4e", 0, 0, 0.3885]], "relaxed_in": "r²SCAN", "starting_structure": "a calculated one from the Alexandria database", "slab": {"atoms": 30, "thickness_A": 15.0, "surface_cell": {"a": 5.63, "b": 6.09, "gamma": 90.0}}}, "ground_state": {"method": "r²SCAN", "program": "dft", "energy_above_hull_meV_per_atom": 24, "magnetic_order": "none"}, "run_times": {"this_property": ["The learned potential PET-OMat, first guess at the structure, which DFT may not use (5 atoms): 8 s on 4 vCPUs (Intel Xeon).", "The learned potential PET-OMat, screening and relaxations of candidate slabs, 3 runs (at most 112 atoms): from 27 s (1 face) to 3.2 min (12 faces) on 16 vCPUs, summing to 4.2 min.", "r²SCAN relaxation in a fixed cell, 6 runs (cell with vacuum): from 24 s (15 atoms, 100 k-points, 5 steps) to 87 s (30 atoms, 50 k-points, 10 steps) on 16 vCPUs, summing to 4.3 min.", "r²SCAN single point, 8 runs: from 14 s (10 atoms, 1,200 k-points) to 64 s (30 atoms, 100 k-points, cell with vacuum) on 16 vCPUs, summing to 4.9 min.", "r²SCAN single point, 3 runs (5 atoms): from 79 s (2,352 k-points) to 2.1 min (2,340 k-points) on 4 vCPUs (Intel Xeon), summing to 5.3 min.", "Together these used 4.0 vCPU-hours.", "These runs were for 6 cuts of its faces together."]}}